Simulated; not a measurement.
{"formula": "Ti2AlC", "space_group": "P6_3/mmc", "property": "shifts of the vibrations at Γ with pressure", "method": {"name": "harmonic modes at Γ, from force constants by perturbation theory in r²SCAN, in cells with 2% less and more volume, with the shape and atoms relaxed", "program": "The DFT code, with our own scripts for the modes and their slopes", "known_error": "In our only test on a metal, Sb, the slope was nearly twice the measured one, while in 14 insulators without moments, half of 62 measured slopes, all under 10 cm⁻¹ per GPa, were met within 0.4."}, "notes": ["A Grüneisen parameter is −d ln ν/d ln V, and a slope is that times the frequency over the bulk modulus, both at zero pressure and 0 K.", "In our tests, two codes' Grüneisen parameters differed by up to 0.15 for lines above 170 cm⁻¹, and mostly by up to 0.4 for those from 90 to 150, and none under 90 was compared. For a line near 90 cm⁻¹ that pressure softens fast, they were −5.9 and −4.4.", "The k-points can move a metal's low modes far: in our tests a denser mesh raised one by half in one metal, and made a large imaginary one real in another."], "caution": "Some of these results are doubtful; see the notes after them.", "values": {"highest_mode_slope_cm-1_per_GPa": 4.1, "highest_mode_gruneisen_parameter": 0.93, "least_gruneisen_parameter_of_modes_from_50_cm-1": 0.81, "modes": [{"frequency_cm-1": 152, "symmetry": "E2g", "allowed_in": "Raman", "gruneisen_parameter": 1.5, "slope_cm-1_per_GPa": 1.6, "kinetic_energy_and_motion": "Al 94%"}, {"frequency_cm-1": 181, "symmetry": "E1u", "allowed_in": "infrared", "gruneisen_parameter": 1.76, "slope_cm-1_per_GPa": 2.2, "kinetic_energy_and_motion": "Al 80%, Ti 18%"}, {"frequency_cm-1": 270, "symmetry": "E2g", "allowed_in": "Raman", "gruneisen_parameter": 1.06, "slope_cm-1_per_GPa": 2.0, "kinetic_energy_and_motion": "Ti 94%"}, {"frequency_cm-1": 271, "symmetry": "E1g", "allowed_in": "Raman", "gruneisen_parameter": 0.97, "slope_cm-1_per_GPa": 1.8, "kinetic_energy_and_motion": "Ti 100%"}, {"frequency_cm-1": 322, "symmetry": "A2u", "allowed_in": "infrared", "gruneisen_parameter": 2.08, "slope_cm-1_per_GPa": 4.6, "kinetic_energy_and_motion": "Al 80%, Ti 20%"}, {"frequency_cm-1": 368, "symmetry": "A1g", "allowed_in": "Raman", "gruneisen_parameter": 0.81, "slope_cm-1_per_GPa": 2.0, "kinetic_energy_and_motion": "Ti 100%"}, {"frequency_cm-1": 597, "symmetry": "A2u", "allowed_in": "infrared", "gruneisen_parameter": 0.9, "slope_cm-1_per_GPa": 3.7, "kinetic_energy_and_motion": "C 90%; stretches Ti–C"}, {"frequency_cm-1": 603, "symmetry": "B2u", "allowed_in": "neither Raman nor infrared", "gruneisen_parameter": 0.9, "slope_cm-1_per_GPa": 3.7, "kinetic_energy_and_motion": "C 90%; stretches Ti–C"}, {"frequency_cm-1": 650, "symmetry": "E1u", "allowed_in": "infrared", "gruneisen_parameter": 0.94, "slope_cm-1_per_GPa": 4.2, "kinetic_energy_and_motion": "C 89%; stretches Ti–C"}, {"frequency_cm-1": 650, "symmetry": "E2u", "allowed_in": "neither Raman nor infrared", "gruneisen_parameter": 0.93, "slope_cm-1_per_GPa": 4.1, "kinetic_energy_and_motion": "C 89%; stretches Ti–C"}], "other_modes_as_cm-1_and_gruneisen_parameter": [[99, 1.6], [152, 1.9], [259, 1.37], [403, 1.33]], "bulk_modulus_GPa": 146, "percent_change_of_axes_for_1_percent_of_volume": {"a": 0.32, "c": 0.36}}, "measured": ["Measured: bulk modulus 144 GPa (polycrystal, ultrasonic speeds of sound).", "Measured: bulk modulus 139.6 GPa (polycrystal, 298 K, resonant ultrasound spectroscopy)."], "structure": {"cell": {"a": 3.055, "c": 13.717}, "sites": [["Ti", "4f", "1/3", "2/3", 0.5834], ["Al", "2c", "1/3", "2/3", 0.25], ["C", "2a", 0, 0, 0]], "relaxed_in": "r²SCAN", "starting_structure": "a calculated one from the Materials Project"}, "ground_state": {"method": "r²SCAN", "program": "dft", "energy_above_hull_meV_per_atom": 0, "magnetic_order": "none"}, "notes_on_the_results": {"notes": ["If it's really a metal, free electrons largely hide the infrared lines.", "A separate calculation of its harmonic spectrum, by frozen waves, found no imaginary mode at its own wavevectors."]}, "run_times": {"this_property": ["r²SCAN relaxation in a fixed cell, 5 runs (8 atoms, 1,024 k-points): from 7 s to 19 s (both of those: 3 steps) on 16 vCPUs (AMD EPYC), summing to 55 s.", "r²SCAN DFPT Γ-point phonons with their ground state, 3 runs (8 atoms, 1,024 k-points): 86 s to 4.2 min each on 16 vCPUs (AMD EPYC), summing to 7.2 min.", "Together these used 2.2 vCPU-hours."]}}